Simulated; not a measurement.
{"formula": "P2N7H12Cl", "space_group": "P-1", "property": "Bader charges", "method": {"name": "r²SCAN+rVV10, with Bader's analysis of the density", "program": "our DFT code", "known_error": "In our tests on over 100 crystals, our DFT code's and VASP's mean charges of an element differed by 0.01 e in the median, and by about 0.3 e at most, in perchlorates, where our DFT code's match a calculation with all the electrons."}, "notes": ["Sites are numbered by element in the order of the structure's list, and are given only where an element's atoms differ by 0.05 e or more.", "A Bader charge is not an oxidation state: in a salt it's usually smaller, and in an alloy it also counts how the atoms share the space.", "Our own script averages the atoms' charges, and gives any maximum of the density on a bond between two like atoms of a non-metal or metalloid to those atoms.", "The remaining notes are on the crystal's structure and ground state.", "In a crystal of molecules, the gap in r²SCAN+rVV10 was typically 35 to 45% narrower than by G₀W₀ in our tests."], "values": {"mean_charges_e": {"P": 3.68, "N": -1.73, "H": 0.46, "Cl": -0.78}, "charges_of_unlike_sites_e": {"N1": -2.2, "N2": -1.64, "N3": -1.67, "N4": -1.63, "N5": -1.67, "N6": -1.65, "N7": -1.62}, "mean_basin_volumes_Å3": {"P": 3.4, "N": 17.6, "H": 3.3, "Cl": 33.1}}, "structure": {"cell": {"a": 5.701, "b": 7.242, "c": 10.719, "alpha": 108.41, "beta": 103.99, "gamma": 90.6}, "sites": [["P", "2i", 0.0958, 0.3519, 0.1934], ["P", "2i", 0.2794, 0.6948, 0.4333], ["N", "2i", 0.1378, 0.4848, 0.3491], ["N", "2i", 0.1612, 0.1263, 0.1595], ["N", "2i", 0.177, 0.851, 0.3565], ["N", "2i", 0.198, 0.6784, 0.8695], ["N", "2i", 0.2596, 0.7284, 0.5879], ["N", "2i", 0.271, 0.4443, 0.1232], ["N", "2i", 0.4261, 0.2621, 0.5452], ["H", "2i", 0.0033, 0.1613, 0.6908], ["H", "2i", 0.0371, 0.0255, 0.1598], ["H", "2i", 0.121, 0.652, 0.6005], ["H", "2i", 0.2534, 0.9915, 0.4021], ["H", "2i", 0.2772, 0.7721, 0.9638], ["H", "2i", 0.2737, 0.3675, 0.0257], ["H", "2i", 0.3025, 0.5717, 0.8355], ["H", "2i", 0.309, 0.8627, 0.66], ["H", "2i", 0.2921, 0.5914, 0.145], ["H", "2i", 0.3341, 0.0895, 0.172], ["H", "2i", 0.3183, 0.3382, 0.4924], ["H", "2i", 0.377, 0.2576, 0.6296], ["Cl", "2i", 0.3631, 0.1601, 0.8302]], "relaxed_in": "r²SCAN+rVV10", "starting_structure": "a calculated one from the Materials Project"}, "ground_state": {"method": "r²SCAN+rVV10", "program": "our DFT code", "energy_above_hull_meV_per_atom": 11, "magnetic_order": "none"}, "run_times": {"this_property": ["Our DFT code, r²SCAN+rVV10 single point with Bader charges (44 atoms, 120 k-points): 20 s on 16 vCPUs (AMD EPYC)."]}}